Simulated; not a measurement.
{"defect": "interstitial H", "place": "5.3 Å into the GaN from interface 1, GaN(1-100) under SiO₂", "stack": "SiO₂ on GaN(1-100)", "series": ["interstitial H in a stack of SiO₂ on GaN(1-100), by its depth at interface 2, GaN(1-100) under SiO₂"], "model": "The clean cell has 269 atoms and is 12.7 × 10.4 Å in the plane. It repeats 13 Å of GaN and 12 Å of amorphous SiO₂, with no vacuum. In the plane the GaN has r²SCAN's lattice constant (a = 3.184 Å). The film is one small, fully bonded network of about 2.2 g/cm³, which stands in for the glass. Each face has seven Ga–O and seven N–Si bonds to the film. The cell is one of 48 networks that were annealed by switching bonds under a model of springs, with four H atoms on chosen sorts of site. The learned potential PET-MAD relaxed the lowest, and r²SCAN chose among eight for a low energy, a clean gap, a small field in the channel and a usual density. The cell was aged until 47 anneals and pushes with PET-MAD proposed nothing that r²SCAN put 0.01 eV lower. r²SCAN then relaxed its atoms and its period. A real interface has many local structures, and this is only one.", "method": "Plane-wave PAW DFT in our DFT code, with waves that fade out about a cutoff of 510 eV and end at 561, the one k-point (¼, ¼, ¼) and 0.01 eV of Gaussian smearing. The meta-GGA r²SCAN and the screened hybrid HSE06 each relaxed all the atoms, at a fixed lattice. The learned potential PET-MAD, which knows no charge, relaxed 70 starts near this site and proposed 32 forms. Rough neutral single points, and then the relaxed states' orbitals, suggested which charges could be stable with the Fermi level between about -0.2 and 3.5 eV on HSE06's scale below. No charge past ±4 was tried, nor past ±2 in a cell that differs from the clean one only by an O atom or an added H. r²SCAN relaxed the likeliest forms, and some that were built by rule, with the charge +1, 0 or −1. In each charge that it held, it also relaxed any new form among the lowest two that another learned potential found from those forms and 32 or more distortions. That search had two rounds, whose starts and forms are counted together, repeats included. The second had more and other distortions, and handed up to twice as many forms to r²SCAN. HSE06 relaxed the lowest of them and further starts, with the charge +1, 0 or −1. Each charge's lowest state was then solved again, in every functional, with a free spin and a search for lower electronic states. A charge counts only if it stays at the defect. Its periodic images are removed by this study's own solution of Komsa and Pasquarello's model, with a Gaussian charge and a fitted dipole between layers of calculated permittivity, lined up at the far atoms. As a check, HSE06 relaxed each state again in a cell of twice the area, without that search. A layer's band edges are calculated apart, in the same functional on a k-mesh, and lined up by the potential at its inner atoms. They are the bulk material's, and lack a thin layer's confinement, though a monolayer's are those of the lone sheet. A crystal's have r²SCAN's shift from spin–orbit coupling, which nothing else has, and a glass's lie in the tails of its bands. No energy has vibrations or temperature.", "known_errors": "Against 10 measured levels of dangling bonds at Si and SiC under SiO₂, HSE06 was 0.58 eV off on average (28% of the gap). That failed our check, as it did no better between like cases than predicting no change. On Si its +1/0 levels were on average 0.31 eV too low (28%), and its 0/−1 levels 0.13 eV too high (12%). On SiC those of a C adatom over a second-layer C, which may not be the measured centre, were 2.01 eV too high (62%). On the hollow site, which was tried afterwards, its +1/0 level was 0.43 eV too low (13%), and its 0/−1 level 0.92 eV too high (28%). Against 46 measured levels of main-group defects in bulk crystals, placed in the middle of such stacks' channels, HSE06 gave a value for 43, and was 0.13 eV off on average (7% of the gap). That missed our marks, but beat predicting no change between like cases. Against 24 measured levels of transition metals placed likewise, HSE06 was 0.18 eV off on average (13% of the gap). That passed our check. Against 9 measured levels in insulators, which are less surely assigned, HSE06 gave a value for 7, and was 0.54 eV off on average (8% of the insulator's calculated gap), mostly too low. That missed our marks, but beat predicting no change between like cases. Against 36 measured valence offsets at insulators, HSE06 was 0.73 eV off on average (36% of their size), mostly too low. That missed our marks, but beat predicting no change between like cases. HSE06's isotropic hyperfine couplings were a median of 22% from 9 measured ones. That missed our marks, but beat predicting no change between like cases. A 4×4 k-mesh moved r²SCAN's formation energies of seven defects by up to 0.03 eV (about 1%) in a stack on Si that is 12 Å wide, and a Si vacancy's by 0.18 eV (about 5%) in one of 11 Å. The search for forms had one round unless the method says two, and it can miss a lower one, above all in a glass. After one round, a harder search put some charge over 0.1 eV lower in r²SCAN in 18 of 70 random defects, by 0.55 eV on average (19% of those formation energies) and up to 1.3. After two, a third round did so in 8 of 50 others, by 0.47 eV on average (23% of those formation energies) and up to 1.0. A state with fewer than two unpaired electrons had our DFT code's light search for lower electronic states, and its standard one lowered none of 180 such states. In 139 defects, VASP's r²SCAN levels on the same structures differed by 0.02 eV on average (0.8% of the first layer's HSE06 gap).", "notes": ["In charge +1 it lies 6.1 Å into the GaN from interface 2, GaN(1-100) under SiO₂.", "At a level outside the gap of GaN, one of the two charges would in time give its carrier to those bands. It stays at the defect here, since this thin cell's gap is wider or its own atoms hold it."], "conventions": "Edges, levels and orbitals count from each functional's own valence edge of GaN, where that layer comes nearest to the defect. A formation energy has the Fermi level there, and exchanges atoms with H₂ molecules. Atoms keep their numbers in the clean stack. The near atoms' places count from the defect's centre, with z across the layers. Each is at its periodic image nearest that, so a bond may cross the cell's edge. An IAO charge is an atom's charge in our DFT code's intrinsic atomic orbitals. A distortion includes any shift of whole layers against each other, which so small a cell can exaggerate.", "band_edges_eV": {"HSE06": {"GaN": {"valence": 0.0, "conduction": 3.21}, "amorphous SiO₂": {"valence": -0.89, "conduction": 6.58}}, "HISS": {"GaN": {"valence": 0.0, "conduction": 4.06}, "amorphous SiO₂": {"valence": -1.15, "conduction": 7.39}}, "TASK": {"GaN": {"valence": 0.0, "conduction": 3.11}, "amorphous SiO₂": {"valence": -0.74, "conduction": 7.75}}, "r²SCAN": {"GaN": {"valence": 0.0, "conduction": 2.36}, "amorphous SiO₂": {"valence": -0.61, "conduction": 5.75}}, "G₀W₀ from HSE06, in the bulk crystal, on HSE06's scale, with no like correction to the defect's levels": {"known_error": "G₀W₀'s edges aren't shown to be better than the hybrids'. It has no vertex terms or vibrations, its gap of Si is 1.41 eV, or 26% over the 1.12 measured at room temperature, and a start from r²SCAN made seven crystals' gaps 6 to 15% narrower.", "GaN": {"valence": -0.8, "conduction": 3.11}}}, "lowest held charges as the Fermi level rises through the gap of GaN": {"HSE06": ["+1", "−1"], "HISS": ["+1", "−1"], "TASK": ["+1", "−1"], "r²SCAN": ["+1", "−1"]}, "charge_transition_levels": [{"charges": "+1/0", "eV": {"HSE06": 3.64, "HISS": 4.18, "TASK": 3.34, "r²SCAN": 2.94}, "against GaN": {"over the conduction edge": ["HSE06", "HISS", "TASK", "r²SCAN"]}, "in_HSE06": {"both_charges_can_be_the_lowest": false, "mass_weighted_distortion_angstrom_root_u": 7.0, "note": "The two charges differ in their bonds, so the distortion and any relaxation energy include that rebonding, which may have a barrier.", "from the edges of GaN, eV": {"over_valence": 3.64, "under_conduction": -0.43}, "from the edges of amorphous SiO₂, eV": {"over_valence": 4.53, "under_conduction": 2.94}, "at the fixed atoms of charge 0": {"vertical_level_eV": -0.02, "relaxation_energy_eV": 3.65}, "eV in a cell of twice the area": 3.64}}, {"charges": "+1/−1", "eV": {"HSE06": 2.78, "HISS": 3.25, "TASK": 2.34, "r²SCAN": 2.16}, "against GaN": {"in the gap": ["HSE06", "HISS", "TASK", "r²SCAN"]}, "in_HSE06": {"both_charges_can_be_the_lowest": true, "mass_weighted_distortion_angstrom_root_u": 7.5, "note": "The two charges differ in their bonds, so the distortion and any relaxation energy include that rebonding, which may have a barrier.", "from the edges of GaN, eV": {"over_valence": 2.78, "under_conduction": 0.43}, "from the edges of amorphous SiO₂, eV": {"over_valence": 3.67, "under_conduction": 3.8}, "eV in a cell of twice the area": 2.78}}, {"charges": "0/−1", "eV": {"HSE06": 1.92, "HISS": 2.33, "TASK": 1.34, "r²SCAN": 1.39}, "against GaN": {"in the gap": ["HSE06", "HISS", "TASK", "r²SCAN"]}, "in_HSE06": {"both_charges_can_be_the_lowest": false, "mass_weighted_distortion_angstrom_root_u": 2.1, "note": "The two charges differ in their bonds, so the distortion and any relaxation energy include that rebonding, which may have a barrier.", "from the edges of GaN, eV": {"over_valence": 1.92, "under_conduction": 1.29}, "from the edges of amorphous SiO₂, eV": {"over_valence": 2.81, "under_conduction": 4.66}, "at the fixed atoms of charge 0": {"vertical_level_eV": 2.99, "relaxation_energy_eV": 1.07}, "at the fixed atoms of charge −1": {"vertical_level_eV": 1.06, "relaxation_energy_eV": 0.86}, "eV in a cell of twice the area": 1.92}}], "U = E(q+1) + E(q−1) − 2E(q), in eV, by q": {"0": {"TASK": -2.0}}, "charge_states": [{"charge": "+1", "formation_energy_eV": {"HISS": -1.05, "r²SCAN": -0.06}, "in_HSE06": {"net_spin_moment_mu_B": 0, "atoms": [{"atom": "H270", "bonds_angstrom": {"N71": 1.006}, "iao_charge": 0.24}, {"atom": "Ga69", "bonds_angstrom": {"N87": 1.877, "N52": 1.881, "N88": 1.882}, "bond_angles_degrees": [118.3, 120.5, 121.1], "iao_charge": 0.86, "iao_charge_in_the_clean_stack": 0.85}, {"atom": "N71", "bonds_angstrom": {"H270": 1.006, "Ga81": 1.948, "Ga82": 1.957, "Ga49": 1.96}, "bond_angles_degrees": [98.5, 105.0, 105.8, 112.6, 115.8, 116.8], "iao_charge": -0.79, "iao_charge_in_the_clean_stack": -0.85}], "new_bonds_angstrom": {"N71–H270": 1.01}, "broken_bonds_angstrom": {"Ga69–N71": 2.95}, "largest_move_of_a_host_atom_angstrom": {"within 5 Å": 0.72, "beyond": 0.05}, "included_correction_for_periodic_images_eV": 0.09, "near_atoms_angstrom": {"Ga99": [-0.86, 0.95], "Ga105": [1.58, -0.86, 0.95], "H270": [0.0, 0.36, -2.03], "N100": [-1.58, 1.09, 0.86], "N107": [1.58, 1.09, 0.86], "N71": [-0.01, 1.36, -1.93], "N88": [1.61, -1.55, -0.9], "N87": [-1.61, -1.55, -0.9], "Ga69": [-0.01, -1.59, -1.86], "N119": [0.02, -1.48, 1.95], "Ga113": [0.0, 1.69, 1.82], "Ga82": [1.62, 1.79, -0.93], "Ga81": [-1.63, 1.79, -0.94], "Ga70": [3.18, -0.86, -1.86], "N132": [0.01, 1.04, 3.64], "Ga78": [-3.16, -0.87], "N72": [3.16, 1.09], "N52": [-0.02, -1.53, -3.74], "Ga49": [-0.02, 1.84, -3.83]}}, "change of HSE06's formation energy in a cell of twice the area, eV": 0.0, "higher_forms_without_the_electronic_search": {"HSE06": [{"eV_higher": 0.07, "net_spin_moment_mu_B": 0, "new_bonds_angstrom": {"N52–H270": 1.03}}], "r²SCAN": [{"eV_higher": 0.07, "net_spin_moment_mu_B": 0, "new_bonds_angstrom": {"N52–H270": 1.03}}, {"eV_higher": 0.11, "net_spin_moment_mu_B": 0, "new_bonds_angstrom": {"N71–H270": 1.03}}, {"eV_higher": 0.14, "net_spin_moment_mu_B": 0, "new_bonds_angstrom": {"N107–H270": 1.03}}, {"eV_higher": 0.19, "net_spin_moment_mu_B": 0, "new_bonds_angstrom": {"N80–H270": 1.03}}]}}, {"charge": "0", "formation_energy_eV": {"HISS": 3.12}, "in_HSE06": {"net_spin_moment_mu_B": 1, "atoms": [{"atom": "H270", "bonds_angstrom": {}, "iao_charge": 0.05}], "largest_move_of_a_host_atom_angstrom": {"within 5 Å": 0.03, "beyond": 0.01}, "hirshfeld_spins": {"H270": 0.35, "N107": 0.07, "N100": 0.07}, "hyperfine_couplings_MHz": [{"atom": "H270", "isotope": "H-1", "isotropic": 1176.7, "principal_values": [1175.0, 1175.7, 1179.4]}, {"atom": "Ga99", "isotope": "Ga-69", "isotropic": -103.7, "principal_values": [-108.8, -108.1, -94.3]}, {"atom": "N100", "isotope": "N-14", "isotropic": 17.7, "principal_values": [13.9, 14.0, 25.1]}, {"atom": "N107", "isotope": "N-14", "isotropic": 17.2, "principal_values": [13.4, 13.4, 24.7]}], "localised_orbitals": [{"eV": 0.19, "spin": "up", "filling": 1.0, "share_on_the_near_atoms": 0.73, "largest_shares": {"H270": 0.32, "N100": 0.08, "N107": 0.08, "N71": 0.06}}, {"eV": 2.81, "spin": "down", "filling": 0.0, "share_on_the_near_atoms": 0.79, "largest_shares": {"H270": 0.43}}], "included_correction_for_periodic_images_eV": 0.0, "near_atoms_angstrom": {"H270": [0.0, 0.0, 0.0], "Ga99": [-1.55, -0.88, 0.93], "Ga105": [1.57, -0.87, 0.93], "Ga69": [-0.01, -0.88, -1.87], "N107": [1.59, 1.1, 0.87], "N100": [-1.6, 1.1, 0.87], "N71": [-0.01, 1.1, -1.93], "N88": [1.59, -1.52, -0.94], "N87": [-1.6, -1.53, -0.94], "N119": [0.02, -1.5, 1.98], "Ga113": [0.0, 1.7, 1.82], "Ga82": [1.57, 1.73, -0.97], "Ga81": [-1.59, -0.97], "N132": [0.01, 1.04, 3.63], "Ga70": [3.17, -0.87, -1.87], "Ga78": [-3.16, -0.88, -1.9], "N72": [3.17, 1.08]}}, "change of HSE06's formation energy in a cell of twice the area, eV": 0.0}, {"charge": "−1", "formation_energy_eV": {"HSE06": 4.9, "HISS": 5.45, "r²SCAN": 4.27}, "in_HSE06": {"net_spin_moment_mu_B": 0, "atoms": [{"atom": "H270", "bonds_angstrom": {"Ga99": 1.765, "Ga105": 1.809, "Ga69": 1.896}, "bond_angles_degrees": [110.0, 110.0, 110.1], "iao_charge": -0.24}], "new_bonds_angstrom": {"Ga69–H270": 1.9, "Ga99–H270": 1.77, "Ga105–H270": 1.81}, "largest_move_of_a_host_atom_angstrom": {"within 5 Å": 0.13, "beyond": 0.04}, "localised_orbitals": [{"eV": 1.38, "spin": "both", "filling": 1.0, "share_on_the_near_atoms": 0.81, "largest_shares": {"H270": 0.34, "N87": 0.08, "N119": 0.08, "N88": 0.08}}], "included_correction_for_periodic_images_eV": 0.09, "near_atoms_angstrom": {"H270": [-0.01, -0.25, 0.03], "Ga99": [-1.45, -0.83, 0.86], "Ga105": [1.48, -0.83, 0.88], "Ga69": [-0.01, -0.86, -1.77], "N107": [1.62, 1.14, 0.89], "N100": [-1.63, 1.14, 0.89], "N71": [-0.01, 1.11, -1.94], "Ga113": [0.0, 1.69, 1.8], "N88": [1.65, -1.57, -0.98], "N87": [-1.66, -1.58, -0.98], "Ga82": [1.71, -0.95], "Ga81": [-1.58, 1.71, -0.96], "N119": [0.04, -1.54, 2.06], "N132": [0.01, 1.04, 3.64], "Ga70": [3.18, -0.89, -1.87], "Ga78": [-3.18, -0.9, -1.91], "N72": [3.17, 1.07]}}, "change of HSE06's formation energy in a cell of twice the area, eV": 0.0, "higher_forms_without_the_electronic_search": {"r²SCAN": [{"eV_higher": 0.07, "net_spin_moment_mu_B": 0, "new_bonds_angstrom": {"Ga49–H270": 1.76, "Ga61–H270": 1.78}}, {"eV_higher": 0.13, "net_spin_moment_mu_B": 0, "new_bonds_angstrom": {"Ga38–H270": 1.82, "Ga69–H270": 1.81, "Ga70–H270": 1.82}}]}}], "agreement_of_the_functionals": {"formation_energies_of_one_sign": "3 of 3"}, "run_times": ["r²SCAN relaxation in our DFT code, 14 runs (269 to 270 atoms): 61 to 378 s each on 16 vCPUs (AMD EPYC, AMD EPYC 9755, Intel Xeon, Intel Xeon 6975P-C).", "search of the defect's forms with the learned potential PET-MAD, 2 runs (270 atoms): 335 to 465 s each on 16 vCPUs (AMD EPYC).", "r²SCAN single point with a search for lower states in our DFT code (269 atoms): 144 s on 16 vCPUs (AMD EPYC).", "r²SCAN rough single points on the proposed forms in our DFT code, 8 runs (270 atoms): 100 to 197 s each on 16 vCPUs (AMD EPYC, AMD EPYC 9755).", "relaxations with a learned potential, and not DFT, 6 runs (270 atoms): 6 to 12 s each on one shared H100.", "r²SCAN relaxation in our DFT code, 9 runs (270 atoms): 12 to 17 s each on one H100.", "r²SCAN single point with a search for lower states in our DFT code, 3 runs (270 atoms): 13 to 15 s each on one H100.", "HSE06 relaxation in our DFT code (269 atoms): 459 s on 16 vCPUs (AMD EPYC).", "HSE06 single point with a search for lower states in our DFT code (269 atoms): 43 s on one H200.", "HSE06 relaxation in our DFT code, 7 runs (270 to 539 atoms): 15 to 63 s each on one H100.", "HSE06 single point with a search for lower states in our DFT code, 6 runs (270 atoms): 42 to 50 s each on one H100.", "HISS single point with a search for lower states in our DFT code, 3 runs (270 atoms): 57 to 59 s each on one H100.", "HISS single point with a search for lower states in our DFT code (269 atoms): 66 s on one H200.", "TASK single point with a search for lower states in our DFT code, 3 runs (270 atoms): 13 to 17 s each on one H100.", "TASK single point with a search for lower states in our DFT code (269 atoms): 142 s on 16 vCPUs (AMD EPYC).", "HSE06 relaxation in our DFT code (538 atoms): 42 s on one H200."]}